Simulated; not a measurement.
{"material": "TiAl(101) on Ti₂N(111) (anti-rutile structure)", "family": "metal films on conducting carbides and nitrides", "design": {"metal": "TiAl(101)", "substrate": "Ti2N(111)"}, "interface": "TiAl(101) on Ti₂N(111) (anti-rutile structure)", "metal_structure": "L1₀", "model": "A clean film on a clean face, at 0 K. It is strained to a common cell with at least six of its atoms to a layer, and never to a smaller one or a multiple of that, even where the two lattices match, so it usually meets the face at many different sites. The work of adhesion is the work to part them, or twice the metal's surface energy if that is less. The contact angle follows from it by the Young–Dupré equation.", "method": "r²SCAN+rVV10 with PAW at 450 eV, in the DFT code. The learned potential PET-MAD searched for the face's reconstruction and the film's placing, and DFT relaxed the lowest that it found, with the ceramic's lower half held and the film's outer layers rigid. There is no dipole correction. Each material's crystal and surface energy, and an insulator's band edges, were calculated once beforehand, and aren't among this design's timed runs.", "check_against_measurements": {"summary": "The work of adhesion was compared with published wetting, mostly read at second hand (Samsonov 1980, Xiao 1996, Nicholas 1998, Frage 2002, and others). Nearly all is of liquid drops, whose works were divided by 0.78, the median ratio of the liquids' measured tensions to the calculated surface energies. Only six pairs on these crystals were scored, too few for a verdict. Changes between Ag, Cu, Co and Ni on TiN were 0.89 J/m² off, against 1.68 for predicting none. The one change of substrate was 2.7 J/m² off, against a single doubtful angle for Co on ZrN, so the least change is supported only for a change of metal. On TiN and TiC, Ag, Cu, Co and Sn came out 0.5 to 1.2 J/m² too high. Pairs that reacted in the laboratory or were disputed were left out, though some are allowed here, such as Co on TiC. The angle was not scored, and the height is unchecked. Those six are all on the rock salt structure. Two that were found later, Cu on Mo₂C and Ag on Ti₂SnC, were missed by 0.1 and 0.2 J/m². The second was calculated to wet fully, so its value is just twice silver's surface energy. The other structures are unchecked, as are films of Sb, Bi and compounds.", "properties": {"work of adhesion": {"bar": "missed, with an error in a change of 1.30 J/m² where at most 0.45 was allowed, on 4 independent changes where 8 were needed", "least_change_taken_as_resolved": "1.5 J/m²"}}}, "warnings": ["The film is perfectly ordered, and none of its elements is let gather at a face. Its contact angle is only formal."], "work_of_adhesion_J_per_m2": 3.14, "work_to_part_J_per_m2": 3.14, "work_to_part_before_sides_relax_J_per_m2": 3.65, "work_to_part_by_PET_MAD_J_per_m2": 2.76, "given_back_as_sides_relax_J_per_m2": {"film": 0.34, "ceramic": 0.17}, "contact_angle_degrees": 58, "metal_surface_energy_J_per_m2": 2.05, "ceramic_surface_energy_mean_of_both_faces_J_per_m2": 2.54, "first_layer_above_highest_ceramic_atom_angstrom": 2.25, "first_layer_to_nearest_ceramic_atom": {"Al–Ti": {"least_angstrom": 2.58, "mean_angstrom": 2.72, "film_atoms": 7, "film_atoms_near_the_least": 6, "near_means_within_angstrom": 0.35}, "Al–N": {"least_angstrom": 2.96, "mean_angstrom": 3.25, "film_atoms": 7, "film_atoms_near_the_least": 4, "near_means_within_angstrom": 0.35}, "Ti–Ti": {"least_angstrom": 2.69, "mean_angstrom": 2.8, "film_atoms": 7, "film_atoms_near_the_least": 7, "near_means_within_angstrom": 0.35}, "Ti–N": {"least_angstrom": 2.12, "mean_angstrom": 2.76, "film_atoms": 7, "film_atoms_near_the_least": 4, "near_means_within_angstrom": 0.35}}, "in_the_top_angstrom_of_a_cell_of_the_bare_face": "2 N and 4 Ti", "area_angstrom2": 96.3, "film_principal_strains": [0.0249, -0.0303], "angle_as_laid_between_film_shortest_in_plane_bond_and_face_shortest_repeat_degrees": 16.4, "k_mesh": [5, 2, 1], "crystals": ["Ti₂N is indexed in P42/mnm, with a = 4.925 Å, c = 3.019 Å, as DFT relaxed it. It started from the Crystallography Open Database's entry 1100031, which PET-MAD relaxed first.", "TiAl is indexed in P4/mmm, with a = 2.806 Å, c = 4.057 Å, as DFT relaxed it. It started from the Materials Project's entry mp-1953, which PET-MAD relaxed first."], "structure_relaxed_by_PET_MAD": {"cell_angstrom": [[5.776, 0.0, 0.0], [-1.044, 16.671, 0.0], [0.0, 0.0, 27.458]], "elements": ["Ti", "Ti", "Ti", "Ti", "Ti", "Ti", "Ti", "Ti", "Ti", "N", "N", "N", "Ti", "Ti", "Ti", "N", "N", "N", "Ti", "Ti", "Ti", "N", "N", "N", "Ti", "Ti", "Ti", "Ti", "Ti", "Ti", "Ti", "Ti", "Ti", "N", "N", "N", "Ti", "Ti", "Ti", "Ti", "Ti", "Ti", "Ti", "Ti", "Ti", "N", "N", "N", "Ti", "Ti", "Ti", "N", "N", "N", "Ti", "Ti", "Ti", "Ti", "Ti", "Ti", "Ti", "Ti", "Ti", "N", "N", "N", "Ti", "Ti", "Ti", "N", "N", "N", "Ti", "Ti", "Ti", "Ti", "Ti", "Ti", "Ti", "Al", "Al", "Al", "Al", "Al", "Al", "Al", "Ti", "Ti", "Ti", "Ti", "Ti", "Ti", "Ti", "Al", "Al", "Al", "Al", "Al", "Al", "Al", "Ti", "Ti", "Ti", "Ti", "Ti", "Ti", "Ti", "Al", "Al", "Al", "Al", "Al", "Al", "Al", "Ti", "Ti", "Ti", "Ti", "Ti", "Ti", "Ti", "Al", "Al", "Al", "Al", "Al", "Al", "Al"], "positions_angstrom": [[2.951, 2.21, 5.558], [4.528, 7.767, 5.558], [0.329, 13.324, 5.558], [0.097, 2.614, 5.78], [1.674, 8.171, 5.78], [3.251, 13.728, 5.78], [4.093, 4.924, 5.756], [-0.106, 10.481, 5.756], [1.471, 16.038, 5.756], [1.325, 1.003, 5.5], [2.902, 6.56, 5.5], [4.48, 12.117, 5.5], [1.266, 5.348, 5.914], [2.843, 10.905, 5.914], [4.42, 16.462, 5.914], [4.2, 3.179, 6.795], [0.001, 8.736, 6.795], [1.578, 14.293, 6.795], [1.386, 1.049, 7.736], [2.963, 6.606, 7.736], [4.54, 12.163, 7.736], [1.295, 5.35, 7.95], [2.872, 10.907, 7.95], [4.45, 16.464, 7.95], [4.272, 1.461, 7.94], [0.072, 7.018, 7.94], [1.65, 12.575, 7.94], [2.548, 3.717, 7.915], [4.126, 9.274, 7.915], [-0.073, 14.831, 7.915], [5.421, 4.132, 8.15], [1.222, 9.689, 8.15], [2.799, 15.246, 8.15], [2.622, 1.981, 9.091], [4.199, 7.538, 9.091], [0.0, 13.095, 9.091], [1.436, 5.361, 10.017], [2.995, 10.884, 10.008], [4.638, 16.453, 10.023], [2.792, 0.365, 10.415], [4.342, 5.903, 10.364], [0.127, 11.479, 10.379], [0.933, 2.502, 10.161], [2.46, 8.048, 10.164], [4.041, 13.605, 10.103], [5.541, 4.193, 10.252], [1.285, 9.74, 10.251], [2.904, 15.318, 10.237], [3.805, 3.092, 10.372], [-0.448, 8.622, 10.432], [1.139, 14.212, 10.419], [0.957, 0.895, 11.404], [2.447, 6.445, 11.395], [4.032, 12.025, 11.32], [-0.123, 4.134, 12.382], [1.353, 9.712, 12.322], [3.067, 15.196, 12.278], [2.942, 4.828, 12.591], [4.393, 10.441, 12.549], [0.328, 15.971, 12.681], [4.956, 1.353, 12.377], [0.727, 6.92, 12.535], [2.242, 12.421, 12.307], [3.913, 3.073, 12.384], [-0.379, 8.678, 12.597], [1.306, 14.195, 12.578], [2.197, 2.003, 12.722], [3.717, 7.567, 12.647], [-0.5, 13.17, 12.59], [4.758, 5.87, 12.459], [0.471, 11.43, 12.609], [3.269, 0.26, 12.657], [4.817, 18.781, 15.012], [6.269, 21.09, 15.041], [7.744, 23.43, 15.144], [9.723, 25.754, 14.831], [5.215, 28.219, 14.752], [6.411, 30.74, 14.717], [7.78, 33.218, 14.75], [7.685, 18.879, 15.279], [9.175, 21.146, 15.118], [4.928, 23.384, 15.225], [6.805, 25.92, 14.912], [8.091, 28.362, 14.861], [9.293, 30.882, 14.926], [5.036, 33.151, 15.231], [7.755, 20.449, 17.426], [9.266, 22.812, 17.405], [5.097, 25.205, 17.318], [6.524, 27.6, 17.27], [7.941, 29.96, 17.262], [9.405, 32.34, 17.346], [6.22, 18.066, 17.424], [9.124, 18.034, 17.324], [4.862, 20.425, 17.352], [6.387, 22.784, 17.393], [7.976, 25.226, 17.296], [9.416, 27.583, 17.214], [5.059, 29.978, 17.211], [6.559, 32.341, 17.273], [9.204, 19.69, 19.65], [4.928, 22.072, 19.65], [6.43, 24.453, 19.65], [7.931, 26.835, 19.65], [9.432, 29.216, 19.65], [5.157, 31.598, 19.65], [7.702, 17.309, 19.65], [10.59, 17.309, 19.65], [6.315, 19.69, 19.65], [7.817, 22.072, 19.65], [9.318, 24.453, 19.65], [5.043, 26.835, 19.65], [6.544, 29.216, 19.65], [8.045, 31.598, 19.65], [10.587, 18.92, 21.958], [6.312, 21.301, 21.958], [7.813, 23.683, 21.958], [9.314, 26.064, 21.958], [5.039, 28.446, 21.958], [6.54, 30.827, 21.958], [8.042, 33.209, 21.958], [7.699, 18.92, 21.958], [9.2, 21.301, 21.958], [4.925, 23.683, 21.958], [6.426, 26.064, 21.958], [7.928, 28.446, 21.958], [9.429, 30.827, 21.958], [5.154, 33.209, 21.958]]}, "structure_relaxed_by_DFT": {"cell_angstrom": [[5.776, 0.0, 0.0], [-1.044, 16.671, 0.0], [0.0, 0.0, 27.458]], "elements": ["Ti", "Ti", "Ti", "Ti", "Ti", "Ti", "Ti", "Ti", "Ti", "N", "N", "N", "Ti", "Ti", "Ti", "N", "N", "N", "Ti", "Ti", "Ti", "N", "N", "N", "Ti", "Ti", "Ti", "Ti", "Ti", "Ti", "Ti", "Ti", "Ti", "N", "N", "N", "Ti", "Ti", "Ti", "Ti", "Ti", "Ti", "Ti", "Ti", "Ti", "N", "N", "N", "Ti", "Ti", "Ti", "N", "N", "N", "Ti", "Ti", "Ti", "Ti", "Ti", "Ti", "Ti", "Ti", "Ti", "N", "N", "N", "Ti", "Ti", "Ti", "N", "N", "N", "Ti", "Ti", "Ti", "Ti", "Ti", "Ti", "Ti", "Al", "Al", "Al", "Al", "Al", "Al", "Al", "Ti", "Ti", "Ti", "Ti", "Ti", "Ti", "Ti", "Al", "Al", "Al", "Al", "Al", "Al", "Al", "Ti", "Ti", "Ti", "Ti", "Ti", "Ti", "Ti", "Al", "Al", "Al", "Al", "Al", "Al", "Al", "Ti", "Ti", "Ti", "Ti", "Ti", "Ti", "Ti", "Al", "Al", "Al", "Al", "Al", "Al", "Al"], "positions_angstrom": [[2.951, 2.21, 5.558], [4.528, 7.767, 5.558], [0.329, 13.324, 5.558], [0.097, 2.614, 5.78], [1.674, 8.171, 5.78], [3.251, 13.728, 5.78], [4.093, 4.924, 5.756], [-0.106, 10.481, 5.756], [1.471, 16.038, 5.756], [1.325, 1.003, 5.5], [2.902, 6.56, 5.5], [4.48, 12.117, 5.5], [1.266, 5.348, 5.914], [2.843, 10.905, 5.914], [4.42, 16.462, 5.914], [4.2, 3.179, 6.795], [0.001, 8.736, 6.795], [1.578, 14.293, 6.795], [1.386, 1.049, 7.736], [2.963, 6.606, 7.736], [4.54, 12.163, 7.736], [1.295, 5.35, 7.95], [2.872, 10.907, 7.95], [4.45, 16.464, 7.95], [4.272, 1.461, 7.94], [0.072, 7.018, 7.94], [1.65, 12.575, 7.94], [2.548, 3.717, 7.915], [4.126, 9.274, 7.915], [-0.073, 14.831, 7.915], [5.421, 4.132, 8.15], [1.222, 9.689, 8.15], [2.799, 15.246, 8.15], [2.622, 1.981, 9.091], [4.199, 7.538, 9.091], [0.0, 13.095, 9.091], [1.43, 5.362, 10.022], [2.982, 10.896, 10.013], [4.612, 16.47, 10.022], [2.762, 0.336, 10.369], [4.314, 5.88, 10.342], [0.107, 11.449, 10.347], [0.942, 2.497, 10.157], [2.475, 8.045, 10.162], [4.058, 13.601, 10.108], [5.531, 4.186, 10.249], [1.291, 9.73, 10.243], [2.903, 15.311, 10.23], [3.818, 3.051, 10.361], [-0.426, 8.598, 10.412], [1.168, 14.167, 10.393], [0.957, 0.892, 11.392], [2.475, 6.437, 11.383], [4.055, 12.025, 11.326], [-0.134, 4.097, 12.369], [1.35, 9.689, 12.319], [3.036, 15.177, 12.267], [2.933, 4.805, 12.583], [4.398, 10.403, 12.529], [0.313, 15.931, 12.648], [4.957, 1.31, 12.404], [0.736, 6.877, 12.52], [2.263, 12.392, 12.327], [3.916, 3.046, 12.408], [-0.357, 8.631, 12.576], [1.302, 14.168, 12.536], [2.203, 1.978, 12.692], [3.725, 7.534, 12.647], [-0.473, 13.146, 12.573], [4.747, 5.832, 12.494], [0.472, 11.411, 12.586], [3.234, 0.245, 12.631], [4.821, 18.729, 14.991], [6.25, 21.056, 15.0], [7.694, 23.402, 15.098], [9.724, 25.705, 14.787], [5.186, 28.186, 14.705], [6.4, 30.702, 14.665], [7.767, 33.17, 14.724], [7.699, 18.848, 15.222], [9.164, 21.103, 15.086], [4.888, 23.329, 15.172], [6.792, 25.895, 14.888], [8.067, 28.333, 14.817], [9.274, 30.83, 14.882], [5.002, 33.082, 15.183], [7.737, 20.401, 17.381], [9.254, 22.768, 17.36], [5.093, 25.166, 17.262], [6.502, 27.58, 17.239], [7.918, 29.932, 17.233], [9.377, 32.306, 17.308], [6.21, 18.026, 17.372], [9.106, 18.006, 17.291], [4.833, 20.394, 17.316], [6.352, 22.746, 17.349], [7.964, 25.202, 17.246], [9.395, 27.558, 17.179], [5.033, 29.95, 17.163], [6.526, 32.307, 17.239], [9.178, 19.674, 19.596], [4.903, 22.056, 19.596], [6.404, 24.437, 19.596], [7.906, 26.819, 19.596], [9.407, 29.2, 19.596], [5.132, 31.582, 19.596], [7.677, 17.293, 19.596], [10.565, 17.293, 19.596], [6.29, 19.674, 19.596], [7.791, 22.056, 19.596], [9.292, 24.437, 19.596], [5.017, 26.819, 19.596], [6.518, 29.2, 19.596], [8.02, 31.582, 19.596], [10.562, 18.904, 21.903], [6.287, 21.285, 21.903], [7.788, 23.667, 21.903], [9.289, 26.048, 21.903], [5.014, 28.43, 21.903], [6.515, 30.811, 21.903], [8.016, 33.193, 21.903], [7.674, 18.904, 21.903], [9.175, 21.285, 21.903], [4.9, 23.667, 21.903], [6.401, 26.048, 21.903], [7.902, 28.43, 21.903], [9.403, 30.811, 21.903], [5.128, 33.193, 21.903]]}, "run_times": ["search of a film's placings with PET-MAD (128 atoms): 91 s on 16 vCPUs (Intel Xeon).", "r²SCAN+rVV10 relaxation of a slab, 5 runs (56 to 128 atoms): 45 to 449 s each on 16 vCPUs (AMD EPYC)."]}